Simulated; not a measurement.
{"formula": "NaAgF5", "space_group": "C2/c", "property": "band gap", "method": {"name": "HSE06, without phonons or spin–orbit coupling", "program": "dft", "known_error": "In our tests HSE06 closed several narrow gaps, of up to 0.3 eV, and an optical one of 0.75 eV. A zero can also be false where the real crystal has a lower symmetry."}, "notes": ["The calculation keeps the crystal's symmetry, so it could miss a gap that needs orbitals or charges to order, or atoms to pair.", "The remaining notes are on the crystal's structure and ground state.", "The crystal's structure is within 0.1 Å of space group Immm."], "caution": "The crystal's structure or ground state is in some doubt; see the notes after the results.", "structure": {"cell": {"a": 9.209, "b": 6.368, "c": 8.219, "beta": 116.47}, "sites": [["Na", "4e", 0, 0.4993, 0.25], ["Ag", "4a", 0, 0, 0], ["F", "4e", 0, 0.0015, 0.25], ["F", "8f", 0.0038, 0.3012, 0.001], ["F", "8f", 0.2303, 0.0056, 0.615]], "relaxed_in": "r²SCAN", "starting_structure": "a calculated one from the Alexandria database"}, "values": {"band_gap_eV": 0.0}, "ground_state": {"method": "r²SCAN", "program": "dft", "energy_above_hull_meV_per_atom": 19, "band_gap_eV": 0.0, "magnetic_order": "none"}, "notes_on_the_results": {"notes": ["The valence and conduction bands overlap, by at least 0.21 eV.", "The remaining notes are on the crystal's structure and ground state.", "The crystal's relaxation moved far from the starting structure.", "The ground state's bands, in r²SCAN, touch or overlap only slightly, and that functional can close a real gap."]}, "run_times": {"this_property": ["HSE06 single point with band energies (14 atoms, 75 k-points, bands at 9 k-points): 24 s on 16 vCPUs (Intel Xeon).", "HSE06 single point (14 atoms, 75 k-points): 11 s on 16 vCPUs (AMD EPYC).", "Together these used 9.3 vCPU-minutes."]}}